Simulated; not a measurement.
{"formula": "Ba2P2S6", "space_group": "P2_1/c", "property": "point defect", "of": {"defect": "Cl on S's site", "site": ["S", "4e", 0.1369, 0.2054, 0.9622]}, "method": {"name": "HSE06 supercell at one k-point, with the atoms held where r²SCAN+rVV10 left them after a search in PBEsol, and corrected for its size", "program": "VASP 6.6.1, with our DFT code for the band gap and the permittivities, and pydefect 0.10.1 for the correction", "known_error": "Twenty donors' levels were 0.13 eV from measured ones on average, but the eight deeper than 0.1 eV were 0.3 off and the worst 1.2; it binds localised holes less deeply than our study in r²SCAN, by up to 2 eV in the widest gaps."}, "notes": ["Charges from +1 to −1 were calculated, in a supercell of 60 atoms whose images lie 10.1 Å apart. There, at one mean-value k-point, away from Γ, VASP relaxed 13 defect structures with PBEsol, and then, with r²SCAN+rVV10, the best at each charge that the defect held. A relaxation stops, often at its first step in the second functional, once it is predicted to gain under 4 meV more in the first or 8 meV in the second, and that gain is counted. One that runs out of steps may have up to 50 meV left. The size correction (after Kumagai and Oba) uses a static permittivity of 8.2 to 9.1 by axis. Of three sites it is on the one that is lowest at a charge of +1, by 0.01 and 0.02 eV in PBEsol. Its other charges were started only there, and on another site its levels may differ.", "Only the nearest neighbours are listed, so longer bonds may be left out.", "The remaining notes are on the crystal's structure and ground state.", "The gap in r²SCAN+rVV10 is typically 20 to 30% too narrow, by our tests."], "caution": "Some of these results are doubtful; see the notes after them.", "values": {"host_band_gap_eV": 4.3, "stable_charges": [1, -1], "further_charges_may_be_stable": true, "transition_levels": [{"charges": "+1/-1", "above_valence_band_eV": 2.11, "below_conduction_band_eV": 2.19}]}, "structure": {"cell": {"a": 6.738, "b": 7.568, "c": 11.951, "beta": 123.17}, "sites": [["Ba", "4e", 0.2103, 0.0932, 0.2497], ["P", "4e", 0.1067, 0.6154, 0.061], ["S", "4e", 0.1369, 0.2054, 0.9622], ["S", "4e", 0.283, 0.7023, 0.9784], ["S", "4e", 0.3136, 0.5265, 0.2508]], "relaxed_in": "r²SCAN+rVV10", "starting_structure": "a measured one from the Crystallography Open Database"}, "ground_state": {"method": "r²SCAN+rVV10", "program": "our DFT code", "energy_above_hull_meV_per_atom": 0, "magnetic_order": "none"}, "notes_on_the_results": {"notes": ["VASP then ran HSE06 on four of the defect's structures and on the perfect cell, with the atoms held. Those are the states that were stable in r²SCAN or might become so, and the hybrid hasn't tested any other charge. The valence-band top is the perfect cell's highest level, moved by r²SCAN's step from its k-point to the true top, and the gap of 4.3 eV is HSE06's by our DFT code.", "As the Fermi level rises through the gap, the defect's charge goes from +1 to −1. (+1/−1) lies 2.11 eV above the valence-band top and 2.19 eV below the conduction-band bottom. It takes more than one electron at once, but there the charge 0 lies 0.07 eV higher, so near that a negative U isn't shown.", "Counting from the valence-band top, the study from r²SCAN+rVV10's energies, in the same gap, has (+1/0) unsettled at 1.97 eV; (0/−1) at 2.22 eV. That study's energy at a charge of 0 isn't plain r²SCAN's, whose self-interaction tends to spread a carrier. The trapped hole's energy is taken from its orbital, as calculated in the same structure without that carrier.", "At a charge of +1, it has 1 P at 2.17 Å, where S had 1 P at 2.03 Å. At a charge of −1, it has 3 Ba at 3.06 to 3.18 Å, 1 P at 3.14 Å and 4 S at 3.17 to 3.35 Å, where S had 1 P at 2.03 Å and 3 Ba at 3.22 to 3.30 Å, and lies 0.9 Å off the site.", "With self-interaction taken out, the study in r²SCAN traps a hole 2.22 eV from the valence-band top, at a charge of 0. Methods can differ by half an eV or more on such a carrier, even on one structure.", "HSE06 often makes so wide a gap too narrow, by a few tenths of an eV or, in the widest, by over 2 eV, so levels may lie further from one edge or both than is given, and one just inside the true gap may be missed."]}, "run_times": {"this_property": ["Our DFT code, r²SCAN single point (20 atoms, 24 k-points): 14 s on 4 vCPUs (AMD EPYC).", "Our DFT code, r²SCAN single point (20 atoms, 72 k-points): 11 s on 16 vCPUs (AMD EPYC).", "Our DFT code, r²SCAN single point with band energies, 2 runs (20 atoms, 24 k-points): 9 s (bands at 31 k-points) and 14 s (bands at 52 k-points) on 16 vCPUs (AMD EPYC).", "Our DFT code, r²SCAN single point with band energies (20 atoms, 36 k-points, bands at 4 k-points): 16 s on 4 vCPUs (AMD EPYC).", "Our DFT code, HSE06 single point with band energies (20 atoms, 12 k-points, bands at 5 k-points): 3.0 min on 16 vCPUs (AMD EPYC).", "Our DFT code, r²SCAN DFPT Γ-point phonons, permittivity and Born charges with their ground state (20 atoms, 24 k-points, further k-points of its own for the field's response): 62 s on 16 vCPUs (AMD EPYC).", "pydefect, finite-size charge corrections, 41 runs: 2 to 5 s each on 4 vCPUs, summing to 2.0 min.", "Its runs, timed or not, include those on the perfect crystal, and the semilocal search for the defect's structures."]}}